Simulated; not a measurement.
{"film": "amorphous In–Ga–Zn oxide (In:Ga:Zn = 3:1:1)", "defect": "an oxygen vacancy", "method": "Plane-wave PAW DFT in VASP 6.6.1, with the potentials In_d, Ga_d_GW, Zn, O and H, at 450 eV, in a periodic amorphous cell of about 72 metal atoms, made self-consistent at the one k-point (¼, ¼, ¼). Each run begins with a rough one in PBEsol, which in a charged cell gives a BRMIX warning, as it starts from neutral atoms. Every run is a single point at a structure that r²SCAN relaxed in our DFT code, in a cell that a learned potential had quenched. A defect's structure is a minimum from a search about one site. It needn't be the lowest there, nor its charge the stable one. The cell has one defect for about 100 O, and a uniform background cancels any charge. Its O are matched to the perfect film's by the least movement, which also names any vacant site, and a distance from the defect is from the nearest of that site and its H. r²SCAN and LAK are meta-GGAs, and HSE06 is a screened hybrid. A hyperfine coupling, as ESR or ENDOR sees it, is between the cell's one unpaired electron and a nucleus, with the atoms at rest, scalar relativity and no spin–orbit coupling. It has an isotropic (Fermi contact) part and a dipolar one, and its principal values include both. The core's polarisation is included for O, and left out for the metals. The nuclear g-factors are 5.586 for ¹H, −0.758 for ¹⁷O, 1.231 for ¹¹⁵In, 1.344 for ⁶⁹Ga and 0.350 for ⁶⁷Zn, from PySCF's table. An atom's spin is that within its own sphere, so the atoms' spins add up to less than one, and H's small sphere holds only about 37% of a neutral H atom's. The spread is the share of the atoms over which the spin lies, by the participation ratio of their spins' sizes. The pattern's standard deviation is that in field of all the ESR lines together, resolved splittings included, from the couplings of all the cell's In, Ga and H, taken as those isotopes, over all directions, at a g of 2 and in a much greater field. It isn't one line's width, and where one nucleus gives most of it, ESR may see separate lines. In, Ga and Zn count as bonded to O within 2.65, 2.35 and 2.5 Å, and to H within 2.45, 2.2 and 2.25, and H to O within 1.3.", "film's_making": "The film is modelled by 8 cubic, periodic and stoichiometric cells of 168 atoms, with no surface and no hydrogen of their own. A learned potential cooled each from a melt, at 10 K/ps from 1,900 to 700 K, at no pressure. r²SCAN relaxed the cells to zero pressure, though a cube keeps a shear stress of about 1 GPa, and aged them: it put a vacancy (neutral, and +2) or a proton at each O, or a hydride beside each metal atom, relaxed, undid that and relaxed again, and kept any form that was over 0.04 eV lower with no O–O or metal–metal bond. A wider search can still find lower ones. A sputtered or ALD film isn't made so, and its structure may differ.", "known_errors": "Such a form is almost never the stable one, and many sites have none. Of about 2,100, 99% lay over the mean of the two neighbouring charges in HSE06, and a neutral H atom by 1.7 to 3.2 eV. In eight small radicals in r²SCAN, each element's largest principal values were on average within 3% of those of PySCF with all electrons. In another, whose spin lies in a p orbital of O, r²SCAN's isotropic part there was 50% too large, and HSE06's 4%. At a Zn with spin in its d shell, the core's term that is left out can exceed the isotropic coupling. In six defects' cells in r²SCAN, four k-points moved the largest isotropic coupling by at most 3%, though in three the gap closed, so a larger cell, which wasn't tried, might not hold the electron so. LAK's and HSE06's values are at r²SCAN's structure, and would differ at their own. No second code has repeated a film.", "lab_check": "Against the largest principal values at ten nuclei, of interstitial Zn in ZnSe, H in CaF₂, muonium in MgO and the radicals ZnH, GaO and InO, HSE06's median miss was 5%, with eight within 30%, which passes our bars of 15% and three quarters. r²SCAN's was 5%, and LAK's 6%. But the only Ga and In among them, in GaO and InO, were 46 and 68% too small in HSE06, 30 and 44% in r²SCAN, and 10 and 12% in LAK. We found no measured coupling of a vacancy, or in a film.", "series": "Hyperfine couplings: oxygen vacancies in amorphous In–Ga–Zn oxide (In:Ga:Zn = 3:1:1)", "cell": {"name": "cell 3, site 136", "atoms_with_no_defect": "In42 Ga14 Zn14 O98", "side_Å": 13.0, "film's_density_g/cm³": 6.27}, "charge": "+1", "metals_about_the_vacant_site_in_the_perfect_film": "In3Ga", "atoms_within_4_Å_of_the_defect_or_described_below,_by_their_numbers_in_this_cell,_xyz_in_Å": "the vacant site: 0.00 0.00 0.00; Ga 50: 0.77 -0.48 1.43; In 37: -0.73 -1.77 -1.13; O 78: 0.59 1.37 1.92; In 39: -0.55 2.40 0.35; O 74: -1.02 -0.70 2.38; O 124: 2.57 0.08 0.90; O 73: -1.76 -0.28 -2.30; In 10: 2.53 0.71 -1.26; O 129: 1.56 2.44 -0.34; O 86: -2.50 1.32 0.77; O 148: -1.33 2.35 -1.61; O 135: -2.54 -1.99 -0.03; O 140: 2.69 -1.43 -1.11; O 159: 1.29 1.00 -2.85; O 127: 1.22 -2.03 2.36; In 21: -2.98 -0.62 1.50; O 90: -0.28 -3.46 -0.01; Zn 61: 2.49 2.13 1.43; In 12: -3.10 1.18 -1.37; In 25: -0.62 1.00 -3.55; Zn 56: -0.57 0.95 3.57; In 24: -2.16 -4.18 0.78; In 13: -0.55 -2.37 3.62", "electrons": "one more than O²⁻, OH⁻, H⁻ and H₂ need", "energy_over_the_mean_of_the_two_neighbouring_charges'_forms_in_HSE06_in_dft,_which_is_positive_if_this_form_is_never_the_stable_one_eV": 0.9, "spin's_spread": {"r²SCAN": 0.058, "LAK": 0.055, "HSE06": 0.049}, "atom_with_the_most_spin_in_its_sphere": {"r²SCAN": "In 37", "LAK": "In 37", "HSE06": "In 37"}, "nuclei,_which_are_any_H_and_the_atoms_with_the_most_spin_or_contact_density": [{"nucleus": "¹¹⁵In of atom 37", "neighbours": "O at 2.08, 2.11, 2.13 and 2.16 Å; nearest metal Zn at 3.13 Å", "from_the_defect_Å": 2.22, "in_the_perfect_film": "O at 2.11, 2.12, 2.20, 2.22, 2.23 and 2.25 Å; nearest metal Zn at 3.13 Å", "moved_from_there_Å": 0.18, "spin_in_s,_p_and_d": {"r²SCAN": "0.064 0.058 0.011", "LAK": "0.067 0.064 0.009", "HSE06": "0.073 0.060 0.012"}, "isotropic_coupling_MHz": {"r²SCAN": 1911, "LAK": 1880, "HSE06": 2033}, "principal_values_MHz": {"r²SCAN": [1847, 1851, 2034], "LAK": [1811, 1817, 2013], "HSE06": [1963, 1968, 2167]}}, {"nucleus": "⁶⁹Ga of atom 50", "neighbours": "O at 1.86, 1.93, 1.96 and 2.04 Å; nearest metal Zn at 2.90 Å", "from_the_defect_Å": 1.7, "in_the_perfect_film": "O at 1.85, 1.87, 1.89, 2.05 and 2.06 Å; nearest metal Zn at 2.90 Å", "moved_from_there_Å": 0.21, "spin_in_s,_p_and_d": {"r²SCAN": "0.040 0.054 0.010", "LAK": "0.040 0.053 0.010", "HSE06": "0.041 0.055 0.011"}, "isotropic_coupling_MHz": {"r²SCAN": 768, "LAK": 774, "HSE06": 760}, "principal_values_MHz": {"r²SCAN": [729, 730, 844], "LAK": [730, 733, 859], "HSE06": [720, 721, 838]}}, {"nucleus": "¹⁷O of atom 90", "neighbours_(and_how_many_O_each_metal_has)": "In at 2.03 Å (4 O), In at 2.08 Å (4 O), In at 2.16 Å (6 O)", "from_the_defect_Å": 3.47, "in_the_perfect_film": "In at 2.03 Å (4 O), In at 2.11 Å (6 O), In at 2.11 Å (6 O)", "moved_from_there_Å": 0.08, "spin_in_s,_p_and_d": {"r²SCAN": "0.006 0.062 0.000", "LAK": "0.006 0.066 0.000", "HSE06": "0.006 0.062 0.000"}, "isotropic_coupling_MHz": {"r²SCAN": -52.3, "LAK": -54.0, "HSE06": -53.4}, "principal_values_MHz": {"r²SCAN": [-40.3, -40.6, -76.2], "LAK": [-42.3, -42.5, -77.2], "HSE06": [-41.1, -41.5, -77.6]}}, {"nucleus": "¹⁷O of atom 73", "neighbours_(and_how_many_O_each_metal_has)": "Zn at 2.08 Å (4 O), In at 2.12 Å (5 O), In at 2.16 Å (4 O), In at 2.19 Å (6 O)", "from_the_defect_Å": 2.91, "in_the_perfect_film": "Zn at 2.02 Å (5 O), In at 2.12 Å (6 O), In at 2.17 Å (6 O), In at 2.22 Å (6 O)", "moved_from_there_Å": 0.16, "spin_in_s,_p_and_d": {"r²SCAN": "0.005 0.055 0.000", "LAK": "0.005 0.059 0.000", "HSE06": "0.005 0.054 0.000"}, "isotropic_coupling_MHz": {"r²SCAN": -41.0, "LAK": -42.4, "HSE06": -42.5}, "principal_values_MHz": {"r²SCAN": [-30.3, -30.5, -62.2], "LAK": [-31.7, -32.0, -63.4], "HSE06": [-31.8, -32.1, -63.5]}}, {"nucleus": "¹¹⁵In of atom 24", "neighbours": "O at 2.10, 2.14, 2.16, 2.31, 2.37 and 2.38 Å; nearest metal In at 3.34 Å", "from_the_defect_Å": 4.77, "in_the_perfect_film": "O at 2.11, 2.11, 2.13, 2.33, 2.37 and 2.47 Å; nearest metal In at 3.36 Å", "moved_from_there_Å": 0.05, "spin_in_s,_p_and_d": {"r²SCAN": "0.002 0.001 0.001", "LAK": "0.002 0.001 0.001", "HSE06": "0.002 0.001 0.001"}, "isotropic_coupling_MHz": {"r²SCAN": 61.5, "LAK": 48.7, "HSE06": 56.0}, "principal_values_MHz": {"r²SCAN": [59.6, 60.0, 64.9], "LAK": [46.7, 47.1, 52.3], "HSE06": [54.2, 54.4, 59.5]}}, {"nucleus": "¹¹⁵In of atom 13", "neighbours": "O at 2.08, 2.08, 2.13, 2.20 and 2.22 Å; nearest metal Ga at 3.18 Å", "from_the_defect_Å": 4.36, "in_the_perfect_film": "O at 2.07, 2.08, 2.11, 2.21 and 2.22 Å; nearest metal Ga at 3.13 Å", "moved_from_there_Å": 0.05, "spin_in_s,_p_and_d": {"r²SCAN": "0.002 0.000 0.000", "LAK": "0.001 0.000 0.000", "HSE06": "0.002 0.000 0.000"}, "isotropic_coupling_MHz": {"r²SCAN": 51.3, "LAK": 36.9, "HSE06": 47.8}, "principal_values_MHz": {"r²SCAN": [50.7, 51.3, 51.9], "LAK": [36.4, 36.9, 37.5], "HSE06": [47.2, 47.8, 48.5]}}], "ESR_pattern's_standard_deviation_mT": {"whole": {"r²SCAN": 199.0, "LAK": 195.8, "HSE06": 211.2}, "without_the_nucleus_that_adds_most": {"r²SCAN": 32.7, "LAK": 32.2, "HSE06": 32.0}}, "run_times": ["r²SCAN single point with spin, and hyperfine couplings, in VASP (167 atoms): 1,900 s on 16 vCPUs (Intel Xeon).", "LAK single point with spin, and hyperfine couplings, in VASP (167 atoms): 2,266 s on 16 vCPUs (AMD EPYC).", "HSE06 single point with spin, and hyperfine couplings, in VASP (167 atoms): 4,199 s on 32 vCPUs (Intel Xeon)."]}